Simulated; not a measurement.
{"formula": "Ti3V13", "space_group": "Amm2", "property": "Bader charges", "method": {"name": "r²SCAN, with Bader's analysis of the density", "program": "our DFT code", "known_error": "In our tests on over 100 crystals, our DFT code's and VASP's mean charges of an element differed by 0.01 e in the median, and by about 0.3 e at most, in perchlorates, where our DFT code's match a calculation with all the electrons."}, "notes": ["Sites are numbered by element in the order of the structure's list, and are given only where an element's atoms differ by 0.05 e or more.", "A Bader charge is not an oxidation state: in a salt it's usually smaller, and in an alloy it also counts how the atoms share the space.", "Our own script averages the atoms' charges, and gives any maximum of the density on a bond between two like atoms of a non-metal or metalloid to those atoms.", "Electrons between the atoms, as in an electride, count as an atom's unless the density has a maximum there.", "The remaining notes are on the crystal's structure and ground state.", "r²SCAN can give a metal moments that are too large, or that the real one lacks, and can choose the wrong order."], "caution": "The crystal's structure or ground state is in some doubt; see the notes after the results.", "values": {"mean_charges_e": {"Ti": 0.73, "V": -0.17}, "charges_of_unlike_sites_e": {"V1": -0.17, "V2": -0.27, "V3": -0.18, "V4": -0.09, "V5": -0.28, "V6": -0.17, "V7": -0.12}, "mean_basin_volumes_Å3": {"Ti": 12.4, "V": 15.0}}, "structure": {"cell": {"a": 6.151, "b": 8.651, "c": 8.743}, "sites": [["Ti", "2a", 0, 0, 0], ["Ti", "4c", 0.2533, 0, 0.2626], ["V", "2a", 0, 0, 0.5176], ["V", "2b", 0.5, 0, 0.0032], ["V", "2b", 0.5, 0, 0.5155], ["V", "4c", 0.2555, 0, 0.7548], ["V", "4d", 0, 0.2437, 0.7582], ["V", "4e", 0.5, 0.241, 0.7597], ["V", "8f", 0.2533, 0.2469, 0.5091]], "relaxed_in": "r²SCAN", "starting_structure": "a calculated one from the Alexandria database"}, "ground_state": {"method": "r²SCAN", "program": "our DFT code", "energy_above_hull_meV_per_atom": 31, "magnetic_order": "ferrimagnetic"}, "notes_on_the_results": {"notes": ["The remaining notes are on the crystal's structure and ground state.", "In its magnetic order, a distortion strains the crystal by up to 0.4% and shifts atoms by up to 0.03 Å, which is averaged out in the structure that is given."]}, "run_times": {"this_property": ["Our DFT code, r²SCAN single point with Bader charges (16 atoms, 384 k-points, spin-polarised): 3.8 min on 16 vCPUs (AMD EPYC)."]}}